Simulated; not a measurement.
{"formula": "Cs2HgO2", "space_group": "I4/mmm", "property": "refractive index and optical absorption", "method": {"name": "r²SCAN+rVV10 by independent particles, moved to HSE06's gap, without excitons, local fields, phonons or spin–orbit coupling", "program": "dft", "known_error": "In our tests on 54 crystals with direct gaps over 1.2 eV, it missed the refractive index measured below the gap by 3% on average, while Abbe numbers were about a quarter too high, and absorption near the edge was often only half the measured."}, "notes": ["If p, d or f levels of Hg form a band edge, spin–orbit coupling mixes them, which can brighten a weak or forbidden transition, though not one that parity forbids, and can shrink the spread between polarisations.", "The onsets share the error of HSE06's gap. In our tests on 150 semiconductors to which it gave 1 to 4 eV, HSE06 missed the measured gap by 0.3 eV on average, and was up to about 1 eV too narrow in ionic ones.", "Coordinates of k are in the reciprocal axes of the conventional cell.", "The remaining notes are on the crystal's structure and ground state.", "The gap in r²SCAN+rVV10 is typically 20 to 30% too narrow, by our tests."], "caution": "Some of these results are doubtful; see the notes after them.", "values": {"refractive_index_at_long_wavelengths": 1.84, "electronic_permittivity": 3.39, "refractive_index_at_589_nm": 1.89, "refractive_index_at_589_nm_by_polarisation": {"across c": 1.77, "along c": 2.12}, "birefringence_at_long_wavelengths": 0.302, "birefringence_at_589_nm": 0.353, "abbe_number": 23, "onset_of_direct_absorption_at_1_per_μm_eV": 3.77, "onset_above_band_gap_eV": 0.33, "onset_of_direct_absorption_at_10_per_μm_eV": 4.09, "direct_absorption_at_589_nm_per_μm": 0, "efficiency_of_an_ideal_solar_cell_0.5_μm_thick_by_direct_absorption_percent": 0.3}, "structure": {"cell": {"a": 4.347, "c": 14.501}, "sites": [["Cs", "4e", 0, 0, 0.3355], ["Hg", "2a", 0, 0, 0], ["O", "4e", 0, 0, 0.1354]], "relaxed_in": "r²SCAN+rVV10", "starting_structure": "a measured one from the Crystallography Open Database"}, "ground_state": {"method": "r²SCAN+rVV10", "program": "dft", "energy_above_hull_meV_per_atom": 0, "magnetic_order": "none"}, "notes_on_the_results": {"notes": ["Every transition is moved up by 0.98 eV, which makes the least direct gap 3.59 eV, as in HSE06. The band gap in HSE06 is 3.44 eV, and without phonons nothing is absorbed between the two.", "The transition across r²SCAN+rVV10's least direct gap, at the zone-boundary point k = (0.5, 0.5, 0), is forbidden or nearly so: its Kane energy 2|p|²/m is under 0.01 eV. No transition at that point up to 3.0 eV higher has a mean Kane energy of 1 eV.", "Some polarisation reaches 1 per μm at 3.75 eV, and at 4.70 eV all of them do, a spread of 0.95 eV. By axis, it is first reached at 4.70 eV across c and 3.75 eV along c.", "Up to 11 eV, the mean ε₂, smoothed, has peaks of 1.3 at 4.2 eV, 4.0 at 5.7 eV, 5.3 at 7.1 eV and 2.5 at 10.4 eV.", "Spin–orbit coupling, which is left out, narrows the least direct gap by 0.07 eV, and may move the onsets by as much."]}, "run_times": {"this_property": ["HSE06 single point with band energies (5 atoms, 64 k-points, bands at 3 k-points): 8 s on 16 vCPUs (AMD EPYC).", "r²SCAN+rVV10 single point with independent-particle optics, 2 runs (5 atoms, 147 k-points): 8 s (1 k-point for the optics, 12 empty bands) and 33 s (26 empty bands) on 4 vCPUs (AMD EPYC).", "Together these used 4.9 vCPU-minutes."]}}